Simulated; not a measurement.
{"material": "amorphous SiO₂/largely crystalline HfO₂ with an oxide layer of 50% Al and 50% Po", "family": "dipole layers between amorphous silica and largely crystalline hafnia", "design": {"dopant": "Al", "codopant": "Po", "share": 50}, "added_cations_1e14_per_cm2": {"Al": 3.63, "Po": 3.63}, "method": "Learned potentials made this structure. NEP89 quenched the two films, and PET-MAD relaxed them, and then, with every mass set to 25 u, melted the middle of the stack at 5000 K, held it at 3200 K for 4.5 ps, cooled it to 1400 K in 9 ps and then to 100 K, and relaxed it. r²SCAN at 500 eV (PAW, Γ point, dipole correction) then relaxed it for up to 12 steps, towards 0.12 eV/Å. Atoms tagged 0 stayed where the potentials put them, and those tagged 2 moved as one body. The undoped stacks' and crystalline oxides' values were calculated beforehand in the DFT code, with the same PAW files. A threshold shift is the vacuum step of a blank, which is the same stack with a layer of HfO₂, less this stack's.", "check_against_measurements": "This method missed its check: for six elements, differences between mean shifts were 0.32 V off, where 0.25 was allowed and predicting no change gives 0.44. That supports a large change's direction, and not its size. The other quantities are unchecked. Measured with Al alone, in other stacks: +40 mV for each 10¹⁴/cm² (Suarez-Segovia et al., IEEE Electron Device Letters), and +0.12 V for 0.56 nm of its oxide (Zheng et al., IEEE Transactions on Electron Devices, 2022). No measured shift was compared for Po.", "limits": "There is no silicon channel, gate metal or fixed charge, and the layer was put at the interface by hand. The potentials have no explicit long-range electrostatics. PET-MAD's energies favour large dipoles more than r²SCAN's do, so it probably exaggerates differences between layers. The slab's free faces can set its gap. The melt's height is fixed by an assumed volume for each oxide, which the added thickness mostly repeats.", "note": "This is one small glass. Its step scatters from glass to glass by 0.6 to 1.2 V, depending on the layer, so only the mean of many is a prediction. A state's shares are as the DFT code divides it among the atoms, and another division would give other shares.", "zero_of_the_shifts": "The blank only adds HfO₂ to HfO₂, which should shift nothing, yet its vacuum step lies 0.26 ± 0.05 V from that of the stack with no layer, for an unknown cause. So the zero of these shifts is unsure by about that much, and those from the blank were mostly more negative than the measured ones.", "threshold_shift_of_all_cells_V": {"mean": -0.625, "standard_error": 0.078, "cells": 123, "mean_from_the_stack_with_no_layer": -0.358}, "r2SCAN": {"vacuum_step_hafnia_less_silica_eV": 0.273, "slab_gap_eV": 1.907, "highest_filled_state_shares": {"O": 0.95, "Si": 0.0, "Hf": 0.05, "Al": 0.0, "Po": 0.0}, "lowest_empty_state_shares": {"O": 0.43, "Si": 0.03, "Hf": 0.01, "Al": 0.0, "Po": 0.53}, "threshold_shift_V": -1.895, "largest_force_left_eV_per_angstrom": 0.374, "dopants": {"Al": {"effective_coordination_number": 3.92, "oxygen_bond_angstrom": 1.768, "share_of_its_oxygens_on_Si": 0.47, "share_of_its_oxygens_on_Hf": 0.6}, "Po": {"effective_coordination_number": 3.23, "oxygen_bond_angstrom": 2.027, "share_of_its_oxygens_on_Si": 0.62, "share_of_its_oxygens_on_Hf": 0.46}}, "Si_O_Si_bridges": 40, "oxygens_on_one_Si": 17, "O_O_bonds": 0}, "structure_from_the_learned_potentials": {"cell_angstrom": [10.5, 10.5, 29.0], "elements": "O Si O Si O O O Si Si Si Si O O O O O O O Si O O O O O O O O Si Si O O O Si Si Si Si O O O O O Si O Si Si O O Si O O O Si Si Si O O Si O O O O O O O O O O Si Si O O Si O O O O Hf O Hf O Hf O O O O O O O Hf O O O O Hf O Hf Hf Hf Hf Hf O O O O O O O O Hf Hf O O O O O O O O Hf Hf O O Hf O Hf O O Hf O Hf O Hf O O Hf O Hf O Hf Hf O Hf O O Al O Al O O O O Po O O O O Po Al O Po O Po O O Al O", "tags": "1110001101110111100011001101110100101100111100011110000000010000010000011221121111111212211212212211222212111121112221121222222221121121221211221111111111111111111111", "positions_angstrom": [[6.226, 2.554, 9.491], [5.216, 2.332, 10.769], [5.756, 0.96, 11.486], [8.991, 2.382, 6.351], [5.299, 9.043, 7.25], [9.316, 6.219, 5.265], [1.688, 9.104, 17.204], [7.848, 10.436, 13.507], [4.609, 7.704, 7.833], [2.206, 4.674, 11.499], [5.621, 5.243, 10.482], [1.725, 0.208, 10.359], [9.418, 9.768, 7.613], [7.584, 9.266, 12.378], [7.065, 5.369, 9.74], [3.037, 6.032, 11.6], [4.425, 5.185, 9.37], [3.86, 3.095, 8.139], [1.38, 1.75, 6.71], [6.755, 5.609, 5.258], [5.262, 1.312, 17.811], [4.39, 7.859, 9.443], [10.026, 8.776, 5.264], [5.055, 3.831, 5.999], [8.961, 3.503, 11.156], [8.487, 0.976, 9.966], [8.08, 2.36, 7.705], [3.797, 7.431, 11.037], [9.64, 4.994, 11.358], [8.285, 6.907, 14.876], [10.437, 7.407, 7.463], [0.311, 9.738, 12.192], [5.292, 5.45, 5.931], [2.692, 6.386, 6.282], [2.762, 1.041, 9.429], [8.342, 5.941, 8.891], [5.37, 6.619, 11.303], [9.612, 5.656, 9.867], [0.071, 2.704, 6.624], [8.96, 0.892, 5.647], [2.112, 4.202, 9.909], [1.097, 9.246, 10.833], [0.642, 4.782, 11.884], [2.465, 9.95, 16.062], [9.948, 10.167, 6.115], [8.339, 5.241, 7.45], [8.464, 3.611, 5.432], [7.4, 1.63, 8.931], [6.451, 0.352, 14.104], [2.252, 8.169, 10.869], [2.76, 3.575, 12.568], [4.161, 2.634, 6.617], [5.199, 0.071, 7.765], [8.218, 5.172, 5.831], [0.951, 0.298, 6.112], [2.693, 2.35, 5.945], [10.4, 7.28, 5.832], [2.547, 5.174, 7.375], [3.906, 0.121, 8.744], [10.415, 8.771, 9.799], [8.208, 7.57, 8.732], [5.4, 6.366, 7.298], [3.919, 6.022, 5.248], [6.625, 0.3, 8.473], [1.715, 1.569, 8.274], [3.633, 1.997, 10.434], [4.995, 1.237, 6.639], [9.597, 8.398, 8.463], [3.162, 4.442, 8.703], [3.12, 7.67, 7.176], [1.366, 6.71, 5.431], [9.509, 6.306, 14.033], [6.874, 6.704, 16.906], [1.783, 9.775, 23.748], [1.784, 6.277, 23.752], [5.329, 6.292, 20.19], [3.917, 4.579, 19.471], [1.781, 2.774, 23.748], [6.647, 3.022, 17.788], [2.941, 2.68, 19.187], [4.413, 1.007, 19.588], [9.912, 5.023, 15.026], [0.125, 3.838, 17.618], [1.532, 9.977, 14.707], [1.817, 3.213, 15.359], [4.188, 4.527, 21.738], [4.381, 8.776, 11.958], [9.437, 4.532, 21.737], [2.934, 8.025, 23.324], [5.345, 9.797, 20.158], [0.229, 9.639, 20.046], [9.441, 8.024, 21.739], [4.049, 9.547, 15.791], [2.93, 1.025, 23.321], [6.709, 1.027, 21.935], [9.76, 4.638, 19.344], [0.348, 9.775, 22.218], [5.598, 6.276, 22.223], [9.474, 7.966, 19.306], [5.549, 8.093, 16.291], [9.434, 1.031, 21.736], [1.463, 4.527, 21.934], [9.474, 9.779, 23.686], [9.472, 2.779, 23.688], [7.648, 7.781, 19.635], [9.476, 6.276, 23.694], [4.984, 7.861, 18.099], [2.682, 1.008, 16.556], [9.632, 1.022, 19.579], [3.916, 8.038, 19.713], [6.713, 4.528, 21.932], [0.029, 6.325, 20.1], [9.242, 9.746, 18.101], [8.178, 1.677, 18.455], [4.184, 1.026, 21.738], [7.035, 6.276, 23.751], [4.225, 9.778, 23.696], [10.384, 2.828, 20.116], [5.337, 0.932, 15.722], [8.18, 1.027, 23.32], [2.907, 6.316, 19.555], [4.225, 6.274, 23.692], [8.184, 8.026, 23.322], [1.468, 8.026, 21.932], [2.93, 4.524, 23.322], [7.032, 2.778, 23.749], [6.715, 8.025, 21.934], [5.594, 2.778, 22.222], [7.034, 9.775, 23.749], [6.773, 6.203, 18.815], [7.801, 4.477, 19.231], [5.596, 9.775, 22.223], [5.446, 2.741, 20.061], [8.499, 1.299, 12.804], [0.345, 2.777, 22.219], [5.234, 3.212, 16.021], [8.182, 4.527, 23.322], [1.459, 1.026, 21.932], [1.812, 2.645, 17.482], [0.347, 6.278, 22.222], [2.939, 9.881, 19.461], [8.503, 0.398, 16.565], [4.19, 8.032, 21.741], [4.222, 2.776, 23.69], [0.156, 9.177, 13.899], [4.026, 1.547, 14.135], [1.403, 9.988, 18.681], [5.397, 3.849, 11.38], [5.433, 4.677, 18.181], [4.549, 6.535, 15.448], [6.704, 9.753, 16.386], [9.782, 1.653, 11.344], [0.139, 7.449, 13.867], [9.241, 6.4, 17.913], [7.132, 1.793, 16.169], [2.962, 4.451, 17.379], [3.863, 4.634, 15.53], [9.639, 3.578, 16.09], [9.058, 9.927, 14.528], [2.156, 1.97, 13.807], [8.945, 5.807, 12.549], [6.05, 9.422, 11.028], [9.804, 1.841, 15.929], [8.043, 4.208, 16.617], [8.378, 5.971, 16.354], [0.767, 1.093, 18.408]]}, "structure_after_r2SCAN": {"cell_angstrom": [10.5, 10.5, 29.0], "elements": "O Si O Si O O O Si Si Si Si O O O O O O O Si O O O O O O O O Si Si O O O Si Si Si Si O O O O O Si O Si Si O O Si O O O Si Si Si O O Si O O O O O O O O O O Si Si O O Si O O O O Hf O Hf O Hf O O O O O O O Hf O O O O Hf O Hf Hf Hf Hf Hf O O O O O O O O Hf Hf O O O O O O O O Hf Hf O O Hf O Hf O O Hf O Hf O Hf O O Hf O Hf O Hf Hf O Hf O O Al O Al O O O O Po O O O O Po Al O Po O Po O O Al O", "tags": "1110001101110111100011001101110100101100111100011110000000010000010000011221121111111212211212212211222212111121112221121222222221121121221211221111111111111111111111", "positions_angstrom": [[6.232, 2.546, 9.5], [5.204, 2.345, 10.772], [5.735, 0.955, 11.46], [8.991, 2.382, 6.351], [5.299, 9.043, 7.25], [9.316, 6.219, 5.265], [1.592, 9.486, 17.25], [7.841, 10.54, 13.542], [4.609, 7.704, 7.833], [2.188, 4.746, 11.495], [5.625, 5.25, 10.479], [1.728, 0.204, 10.344], [9.418, 9.768, 7.613], [7.55, 9.347, 12.434], [7.072, 5.353, 9.731], [3.114, 6.052, 11.596], [4.437, 5.185, 9.353], [3.86, 3.095, 8.139], [1.38, 1.75, 6.71], [6.755, 5.609, 5.258], [5.13, 1.757, 17.73], [4.387, 7.879, 9.433], [10.026, 8.776, 5.264], [5.055, 3.831, 5.999], [9.08, 3.56, 11.238], [8.536, 1.04, 9.969], [8.08, 2.36, 7.705], [3.82, 7.461, 11.036], [9.657, 5.097, 11.334], [8.396, 7.018, 14.808], [10.437, 7.407, 7.463], [0.273, 9.796, 12.155], [5.292, 5.45, 5.931], [2.692, 6.386, 6.282], [2.762, 1.042, 9.431], [8.342, 5.941, 8.891], [5.417, 6.653, 11.265], [9.636, 5.645, 9.795], [0.071, 2.704, 6.624], [8.96, 0.892, 5.647], [2.106, 4.246, 9.902], [1.093, 9.258, 10.838], [0.664, 5.098, 11.838], [2.324, 10.232, 16.022], [9.948, 10.167, 6.115], [8.339, 5.241, 7.45], [8.464, 3.611, 5.432], [7.414, 1.628, 8.943], [6.448, 0.524, 14.102], [2.262, 8.189, 10.883], [2.579, 3.568, 12.517], [4.161, 2.634, 6.617], [5.199, 0.071, 7.765], [8.218, 5.172, 5.831], [0.951, 0.298, 6.112], [2.693, 2.35, 5.945], [10.4, 7.28, 5.832], [2.547, 5.174, 7.375], [3.906, 0.121, 8.744], [10.422, 8.763, 9.791], [8.208, 7.57, 8.732], [5.4, 6.366, 7.298], [3.919, 6.022, 5.248], [6.625, 0.3, 8.473], [1.715, 1.569, 8.274], [3.631, 2.017, 10.413], [4.995, 1.237, 6.639], [9.597, 8.398, 8.463], [3.162, 4.442, 8.703], [3.12, 7.67, 7.176], [1.366, 6.71, 5.431], [9.548, 6.355, 13.916], [6.821, 7.203, 16.839], [1.685, 10.24, 23.722], [1.686, 6.742, 23.727], [5.222, 6.723, 20.164], [3.835, 5.047, 19.436], [1.683, 3.239, 23.723], [6.545, 3.477, 17.738], [2.86, 3.126, 19.142], [4.353, 1.463, 19.572], [9.999, 4.979, 14.664], [0.033, 4.245, 17.55], [1.502, 9.988, 14.65], [1.917, 3.702, 15.386], [4.09, 4.992, 21.713], [4.405, 8.803, 11.952], [9.34, 4.997, 21.712], [2.836, 8.49, 23.298], [5.28, 10.27, 20.119], [0.156, 10.107, 20.04], [9.343, 8.489, 21.713], [3.949, 10.007, 15.885], [2.832, 1.49, 23.295], [6.611, 1.492, 21.91], [9.645, 5.097, 19.305], [0.25, 10.24, 22.193], [5.501, 6.741, 22.197], [9.407, 8.408, 19.337], [5.437, 8.571, 16.334], [9.336, 1.496, 21.71], [1.365, 4.992, 21.908], [9.376, 10.244, 23.661], [9.374, 3.244, 23.663], [7.575, 8.212, 19.6], [9.378, 6.741, 23.669], [4.962, 8.261, 18.145], [2.288, 1.381, 16.247], [9.554, 1.492, 19.57], [3.817, 8.49, 19.715], [6.615, 4.993, 21.907], [-0.058, 6.762, 20.072], [9.193, 10.18, 18.106], [8.113, 2.102, 18.382], [4.086, 1.491, 21.713], [6.937, 6.741, 23.726], [4.127, 10.242, 23.671], [10.282, 3.293, 20.065], [5.36, 1.359, 15.672], [8.082, 1.492, 23.295], [2.817, 6.785, 19.507], [4.127, 6.739, 23.666], [8.086, 8.491, 23.297], [1.37, 8.491, 21.907], [2.832, 4.989, 23.297], [6.934, 3.243, 23.724], [6.617, 8.49, 21.909], [5.497, 3.243, 22.197], [6.936, 10.24, 23.723], [6.636, 6.693, 18.775], [7.691, 4.951, 19.166], [5.498, 10.24, 22.198], [5.38, 3.208, 19.987], [8.481, 1.37, 12.762], [0.247, 3.242, 22.194], [5.186, 3.663, 15.996], [8.084, 4.992, 23.296], [1.361, 1.491, 21.906], [1.702, 3.109, 17.457], [0.249, 6.742, 22.197], [2.88, 10.35, 19.402], [8.446, 0.802, 16.591], [4.092, 8.497, 21.716], [4.124, 3.241, 23.665], [0.116, 9.233, 13.872], [4.012, 1.882, 14.151], [1.313, 10.429, 18.689], [5.39, 3.86, 11.379], [5.338, 5.154, 18.095], [4.432, 7.064, 15.488], [6.66, 10.201, 16.45], [9.806, 1.683, 11.373], [0.171, 7.513, 13.756], [9.205, 6.841, 17.883], [7.107, 2.235, 16.098], [2.873, 4.932, 17.386], [3.818, 5.106, 15.572], [9.555, 3.901, 15.996], [9.066, 10.054, 14.525], [2.093, 2.209, 14.085], [8.887, 5.984, 12.42], [6.07, 9.457, 11.081], [9.793, 2.169, 15.869], [8.026, 4.639, 16.558], [8.288, 6.402, 16.403], [0.716, 1.539, 18.402]]}, "run_times": ["melt and quench of 2 cells with the learned potential PET-MAD, 64 runs (166 atoms): 2,505 to 5,119 s each on 4 vCPUs (AMD EPYC, Intel Xeon).", "r²SCAN relaxation, 127 runs (166 atoms): 404 to 3,787 s each on 16 vCPUs (AMD EPYC, Intel Xeon).", "HSE06 single point, 4 runs (166 atoms): 652 to 1,815 s each on 16 vCPUs (AMD EPYC, Intel Xeon)."]}